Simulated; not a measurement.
{"formula": "Nb2NiRh3", "space_group": "Cmmm", "property": "relaxed structure and formation energy", "method": {"name": "r²SCAN", "program": "dft", "known_error": "On alloys and other crystals with few anions or none in our tests, it missed measured formation enthalpies by 0.05 eV per atom and volumes by 1.5% on average. Its competing phases and elements may have used any of our builds. Put on one zero, their energies agreed within 0.13 meV per atom in nine of ten, but about one magnetic run in fifty ended in another state."}, "notes": ["A learned potential took the relaxation's first steps, and DFT finished it. No distortion of lower symmetry was looked for, except any that an order of spins or orbitals brings, so the crystal may be unstable against one.", "The hull is built from a list of measured and predicted phases of these elements, in the same method. Most of those were relaxed by a learned potential and then loosely by DFT, which in a few left the potential's cell as it was.", "In our tests the cohesive energies of 22 transition metals missed by 0.4 eV per atom on average, and a compound carries its elements' errors in proportion.", "The states at the Fermi level are averaged over about 0.1 eV.", "A label such as Rh1 counts that element's sites, in the structure's order.", "The formation energy is relative to bcc Nb, ferromagnetic fcc Ni and fcc Rh.", "Our list of phases has no other structure of this formula, so none was compared."], "structure": {"cell": {"a": 3.893, "b": 11.929, "c": 3.732}, "sites": [["Nb", "4i", 0, 0.3456, 0], ["Ni", "2a", 0, 0, 0], ["Rh", "2c", 0.5, 0, 0.5], ["Rh", "4j", 0, 0.1645, 0.5]], "relaxed_in": "r²SCAN", "before_relaxation": {"source": "a calculated one from the Alexandria database", "space_group": "Cmmm", "cell": {"a": 3.933, "b": 12.02, "c": 3.783}, "sites": [["Nb", "4i", 0, 0.3445, 0], ["Ni", "2a", 0, 0, 0], ["Rh", "2c", 0.5, 0, 0.5], ["Rh", "4j", 0, 0.1644, 0.5]]}}, "values": {"formation_energy_eV_per_atom": -0.442, "energy_above_hull_meV_per_atom": 29, "cohesive_energy_eV_per_atom": 6.08, "band_gap_eV": 0.0, "states_at_fermi_level_per_eV_per_atom": 0.79, "unenhanced_sommerfeld_coefficient_mJ_per_K2_per_mol_of_atoms": 1.86, "density_g_per_cm3": 10.6, "volume_Å3_per_atom": 14.44, "magnetic_order": "none", "dimensions_of_bonding": 3, "is_polar": false, "nearest_neighbours_Å": {"Nb–Rh": 2.62, "Nb–Ni": 2.68}, "neighbours": {"Nb": "8 Rh (2 at 2.62, 4 at 2.70 and 2 at 2.86 Å), 2 Ni at 2.68 Å and 2 Nb at 3.00 Å [cuboctahedron]", "Ni": "4 Nb at 2.68 Å and 8 Rh (4 at 2.70 and 4 at 2.71 Å) [cuboctahedron]", "Rh1": "4 Nb at 2.62 Å, 4 Ni at 2.70 Å and 4 Rh at 2.76 Å [cuboctahedron]", "Rh2": "6 Nb (4 at 2.70 and 2 at 2.86 Å), 2 Ni at 2.71 Å and 4 Rh (2 at 2.76 and 2 at 2.82 Å) [cuboctahedron]"}, "shortest_distances_of_other_pairs_Å": {"Ni–Ni": 3.73}, "lowest_mixture_of_other_formulas": [{"formula": "NbRh3", "space_group": "P6_3/mmc", "share_of_atoms": 0.444, "formation_energy_eV_per_atom": -0.582, "structure_is_from": "the Materials Project"}, {"formula": "NbRh", "space_group": "P4/mmm", "share_of_atoms": 0.333, "formation_energy_eV_per_atom": -0.452, "structure_is_from": "the Materials Project"}, {"formula": "NbNi3", "space_group": "Pmmn", "share_of_atoms": 0.222, "formation_energy_eV_per_atom": -0.281, "structure_is_from": "the Materials Project"}], "energy_above_that_mixture_meV_per_atom": 29}, "notes_on_the_results": {"notes": ["No lower state came from starting with parallel or opposed spins."]}, "run_times": {"relaxation_and_ground_state": ["The learned potential PET-OMat, first guess at the structure, which DFT may not use (6 atoms): 10 s on 4 vCPUs (Intel Xeon).", "r²SCAN single point, 12 runs: from 8 s (6 atoms, 400 k-points, light settings) to 40 s (12 atoms, 200 k-points, spin-polarised, light settings) on 4 vCPUs, summing to 3.7 min.", "r²SCAN single point (12 atoms, 240 k-points, spin-polarised, light settings): 12 s on 16 vCPUs (AMD EPYC).", "r²SCAN relaxation (6 atoms, 400 k-points, 5 steps): 14 s on 4 vCPUs (Intel Xeon).", "r²SCAN single point with band energies (6 atoms, 480 k-points, bands at 375 k-points): 13 s on 16 vCPUs (AMD EPYC).", "Together these used 23 vCPU-minutes."]}}